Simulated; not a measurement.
{"series": "The resistance of the (40-43)[1-210] symmetric tilt boundary in hcp conductors", "what_changes": "the conductor, and with it any crystal structure and the boundary's lowest form, such as which element lies on its plane", "about": "These values are gathered from the members' own records, and the series may have further members that aren't given here. A pair of members is compared in the methods that have both. The methods disagree on it if two put it in opposite orders, each by more than any stated margin, and it's otherwise too close to tell if one is within that margin. Signs are counted likewise. A percentage is null where the mean size is within the margin. Agreement between methods doesn't show that they're right.", "quantities": [{"quantity": "the specific resistance at 300 K, in fΩ m²", "methods_and_checks": [{"for": ["Co (hcp)"], "about": "The resistance leaves out the perfect crystals' ballistic one. In a magnet each spin's resistance is found alone, and the two are combined in parallel. This method missed its lab check. As a share of what measured polycrystals show for each boundary crossed, which is itself uncertain by up to twofold, the median resistance of clean coincidence boundaries was about 90% in Al, 20% in Cu and 20% in Ni. Against less certain measurements it was about 50% in Au and 80% in Mo. Aluminium's coherent twin resisted 9 times as much as in its one measurement, in each of two programs. Earlier studies by this method missed too, as real boundaries in bulk metals resisted more than the calculated ones."}, {"for": ["Ru (hcp)"], "about": "Landauer transmission from plane-wave DFT, in r²SCAN, PBEsol and LAK (the meta-GGA of Lebeda, Aschebrock and Kümmel), across one flat, ordered boundary that r²SCAN relaxed from potentials' proposals. The resistance leaves out the perfect crystals' ballistic one. This method missed its lab check. As a share of what measured polycrystals show for each boundary crossed, which is itself uncertain by up to twofold, the median resistance of clean coincidence boundaries was about 90% in Al, 20% in Cu and 20% in Ni. Against less certain measurements it was about 50% in Au and 80% in Mo. Aluminium's coherent twin resisted 9 times as much as in its one measurement, in each of two programs. Earlier studies by this method missed too, as real boundaries in bulk metals resisted more than the calculated ones."}], "members": [{"member": "Co (hcp)"}, {"member": "Ru (hcp)", "r²SCAN": 0.679, "PBEsol": 0.682, "LAK": 0.682}]}]}